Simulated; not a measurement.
{"formula": "SrGa2S4", "space_group": "Fddd", "property": "the band gap in the modified Becke–Johnson potential, a semilocal stand-in for a hybrid", "method": {"name": "the mBJ potential, starting from the crystal as relaxed in r²SCAN", "program": "VASP 6.6.1", "run_in": "mBJ", "in_general": "Tran and Blaha's potential (2009) is made for gaps. It is self-consistent on the ground state's structure and magnetic order, without spin–orbit coupling. In our tests against measured gaps, it erred by 0.2 eV without bias for 29 common s–p semiconductors, where r²SCAN was 0.55 too low. mBJ averaged 0.7 too low for wide-gap insulators, 0.4 for empty d shells and 1.3 for copper(I). Open d shells can be far off. VASP gives the potential and its levels, and our own scripts find the band edges.", "caveats": ["The authors of mBJ fitted its two parameters to the measured band gaps of 23 solids, and this crystal may have been among them."]}, "values": {"band_gap_in_mBJ_in_eV": 4.1, "excess_of_the_least_direct_gap_over_the_band_gap_in_mBJ_in_eV": 0}, "structure": {"origin_choice": 2, "cell": {"a": 12.257, "b": 20.592, "c": 21.041}, "sites": [["Sr", "8a", 0.125, 0.125, 0.125], ["Sr", "8b", 0.125, 0.125, 0.625], ["Sr", "16g", 0.125, 0.125, 0.3733], ["Ga", "32h", 0.0858, 0.3037, 0.2498], ["Ga", "32h", 0.1235, 0.2627, 0.7505], ["S", "32h", 0.0011, 0, 0.9182], ["S", "32h", 0.0012, 0.2503, 0.6685], ["S", "32h", 0.0062, 0.3451, 0.499], ["S", "32h", 0.0149, 0.0773, 0.751]], "relaxed_in": "r²SCAN", "starting_structure": "a calculated one from the Materials Project"}, "notes_on_the_results": {"notes": ["Band gap in mBJ, by VASP, on the structure that r²SCAN gave: 4.10 eV, direct, at a point near k = (0, 0.44, 0). Here k is in the reciprocal axes of the conventional cell.", "The potential's strength c, which follows from the cell's mean of |∇ρ|/ρ, is 1.27. Becke and Johnson's own potential has c = 1.", "Band gap in r²SCAN itself, by our DFT code in the ground state: 3.27 eV, indirect, from a point near k = (0, 0.78, 0) to Γ."]}, "run_times": {"this_calculation": ["VASP, mBJ ground state and band-edge search (56 atoms, 2×2×2 k-mesh): 99 min on 16 vCPUs (AMD EPYC)."]}}